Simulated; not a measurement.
{"formula": "Li6CdF12", "space_group": "R-3", "property": "relaxed structure and formation energy", "method": {"name": "r²SCAN", "program": "dft", "known_error": "On oxides and halides in our tests, it missed measured formation enthalpies by 0.07 eV per atom and volumes by 1% on average. Its competing phases and elements may have used any of our builds. Put on one zero, their energies agreed within 0.13 meV per atom in nine of ten, but about one magnetic run in fifty ended in another state."}, "notes": ["The hull is built from a list of measured and predicted phases of these elements, in the same method. Most of those were relaxed by a learned potential and then loosely by DFT, which in a few left the potential's cell as it was.", "The states at the Fermi level are averaged over about 0.1 eV.", "A label such as F1 counts that element's sites, in the structure's order.", "The formation energy is relative to bcc Li, hcp Cd and F₂ molecules.", "Our list of phases has no other structure of this formula, so none was compared.", "r²SCAN can give a metal moments that are too large, or that the real one lacks, and can choose the wrong order."], "caution": "Some of these results are doubtful; see the notes after them.", "values": {"formation_energy_eV_per_atom": -2.266, "energy_above_hull_meV_per_atom": 141, "cohesive_energy_eV_per_atom": 3.38, "band_gap_eV": 0.0, "states_at_fermi_level_per_eV_per_atom": 0.38, "unenhanced_sommerfeld_coefficient_mJ_per_K2_per_mol_of_atoms": 0.89, "density_g_per_cm3": 3.15, "volume_Å3_per_atom": 10.59, "magnetic_order": "ferromagnetic", "kind_of_order_is_decided_in_this_method": false, "net_moment_μB_per_formula_unit": 4.0, "dimensions_of_bonding": 3, "is_polar": false, "nearest_neighbours_Å": {"Li–F": 1.97, "Cd–F": 2.16}, "neighbours": {"Li": "6 F at 1.97 to 2.20 Å [1 more F at 2.68 Å]", "Cd": "6 F at 2.16 Å", "F1": "3 Li (1 at 1.97, 1 at 1.98 and 1 at 2.02 Å) and 1 Cd at 2.16 Å", "F2": "3 Li (1 at 1.97, 1 at 2.17 and 1 at 2.20 Å)"}, "shortest_distances_of_other_pairs_Å": {"Li–Li": 3.16, "Li–Cd": 3.21}, "lowest_mixture_of_other_formulas": [{"formula": "LiF", "space_group": "Fm-3m", "share_of_atoms": 0.632, "formation_energy_eV_per_atom": -3.171, "structure_is_from": "the Materials Project"}, {"formula": "F2", "space_group": "C2/c", "share_of_atoms": 0.21, "formation_energy_eV_per_atom": -0.048, "structure_is_from": "the Materials Project"}, {"formula": "CdF2", "space_group": "Fm-3m", "share_of_atoms": 0.158, "formation_energy_eV_per_atom": -2.495, "structure_is_from": "the Materials Project"}], "energy_above_that_mixture_meV_per_atom": 141}, "structure": {"cell": {"a": 9.315, "c": 8.032}, "sites": [["Li", "18f", 0.0616, 0.4902, 0.3193], ["Cd", "3a", 0, 0, 0], ["F", "18f", 0.0352, 0.229, 0.8967], ["F", "18f", 0.1099, 0.5333, 0.0507]], "relaxed_in": "r²SCAN", "before_relaxation": {"source": "a guess, made by putting other elements into a known structure and scaling its cell", "space_group": "R-3", "cell": {"a": 9.375, "c": 8.869}, "sites": [["Li", "18f", 0.058, 0.4859, 0.3284], ["Cd", "3a", 0, 0, 0], ["F", "18f", 0.0354, 0.1672, 0.8953], ["F", "18f", 0.0681, 0.4946, 0.0595]]}}, "notes_on_the_results": {"notes": ["DFT reaches this structure both by itself and after a learned potential has taken the relaxation's first steps. No distortion of lower symmetry was looked for, except any that an order of spins or orbitals brings, so the crystal may be unstable against one.", "The crystal's relaxation moved far from the starting structure.", "Through its 6 F, Li shares edges with 3 Li and 1 Cd, and corners with 6 Li (Li–F–Li 109 to 137°) and 1 Cd. Through its 6 F, Cd shares edges with 6 Li, and corners with 6 Li.", "The magnetic order is undecided, since the lowest states are too close to rank with confidence.", "The crystal's carriers and moments are those of holes in its anions' p bands. A functional without exact exchange spreads such holes too far, and so can a hybrid on the same symmetric structure. A real crystal would probably trap them, on single anions or in bonds between two, and not be a magnetic metal."]}, "run_times": {"relaxation_and_ground_state": ["The learned potential PET-MAD, first guess at the structure, which DFT may not use (19 atoms): 14 s on 4 vCPUs (Intel Xeon).", "r²SCAN single point, 3 runs (19 atoms): from 10 s to 18 s (both of those: 54 k-points, spin-polarised) on 4 vCPUs (Intel Xeon), summing to 41 s.", "r²SCAN single point, 22 runs (spin-polarised): from 5 s (19 atoms, 100 k-points, light settings) to 2.4 min (38 atoms, 256 k-points) on 16 vCPUs (Intel Xeon), summing to 9.6 min.", "r²SCAN relaxation, 9 runs (spin-polarised): from 13 s (19 atoms, 100 k-points, 2 steps) to 8.8 min (38 atoms, 256 k-points, 8 steps) on 16 vCPUs (Intel Xeon), summing to 15 min.", "r²SCAN single point, 5 runs (19 atoms, 100 k-points, spin-polarised, light settings): 30 s to 5.2 min each on 16 vCPUs (Intel Xeon), summing to 11 min.", "r²SCAN single point with band energies, 2 runs (19 atoms, 8×8×8 k-mesh, spin-polarised): 28 s (bands at 35 k-points) and 57 s (bands at 202 k-points) on 16 vCPUs (Intel Xeon).", "Together these used 9.8 vCPU-hours."]}}